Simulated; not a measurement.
{"formula": "GdCo2B2", "space_group": "I4/mmm", "property": "Bader charges", "method": {"name": "r²SCAN, with Bader's analysis of the density", "program": "our DFT code", "known_error": "In our tests on over 100 crystals, our DFT code's and VASP's mean charges of an element differed by 0.01 e in the median, and by about 0.3 e at most, in perchlorates, where our DFT code's match a calculation with all the electrons."}, "notes": ["A Bader charge is not an oxidation state: in a salt it's usually smaller, and in an alloy it also counts how the atoms share the space.", "Our own script averages the atoms' charges, and gives any maximum of the density on a bond between two like atoms of a non-metal or metalloid to those atoms.", "Electrons between the atoms, as in an electride, count as an atom's unless the density has a maximum there.", "The remaining notes are on the crystal's structure and ground state.", "r²SCAN can choose the wrong magnetic order in a metal."], "caution": "The crystal's structure or ground state is in some doubt; see the notes after the results.", "structure": {"cell": {"a": 3.54, "c": 9.572}, "sites": [["Gd", "2a", 0, 0, 0], ["Co", "4d", 0, 0.5, 0.25], ["B", "4e", 0, 0, 0.3421]], "relaxed_in": "r²SCAN", "starting_structure": "a calculated one from the Materials Project"}, "values": {"mean_charges_e": {"Gd": 1.62, "Co": -0.2, "B": -0.61}, "mean_basin_volumes_Å3": {"Gd": 16.0, "Co": 11.2, "B": 10.8}}, "ground_state": {"method": "r²SCAN", "program": "our DFT code", "energy_above_hull_meV_per_atom": 0, "magnetic_order": "ferromagnetic", "kind_of_order_is_decided_in_this_method": false}, "notes_on_the_results": {"notes": ["The remaining notes are on the crystal's structure and ground state.", "Learned potentials relaxed some other structures of this formula and put them higher, and DFT didn't calculate them, so one may still be lower.", "The magnetic order is undecided, since the lowest states are too close to rank with confidence."]}, "run_times": {"this_property": ["Our DFT code, r²SCAN single point with Bader charges (5 atoms, 2,304 k-points, spin-polarised): 32 s on 4 vCPUs (AMD EPYC)."]}}